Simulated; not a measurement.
{"formula": "V6CrGe", "space_group": "Amm2", "property": "electric field gradients and quadrupole couplings", "method": {"name": "r²SCAN", "program": "dft", "known_error": "In our tests on 74 crystals, 83 quadrupole couplings of various elements lay typically 10% from the measured ones, and within 25% four times in five, though small ones can be far off."}, "notes": ["The gradients are for atoms at rest. Vzz is the tensor's principal value of largest size. A coupling is the size of eQVzz/h, for the isotope's tabulated quadrupole moment Q (Stone, IAEA, INDC(NDS)-0833, 2021). A site's number counts its element's sites in the structure's order.", "The remaining notes are on the crystal's structure and ground state.", "r²SCAN puts the magnetic metals Cr, Fe and Co too low in energy beside many of their compounds, so one that has been made can seem unstable, most of all where that element is among its competing phases."], "caution": "Some of these results are doubtful; see the notes after them.", "values": {"sites": {"V1": {"Vzz_1e21_V_per_m2": -1.9, "asymmetry": 0.2, "Vzz_axis": "along b", "isotope": "51V", "quadrupole_coupling_size_MHz": 2.38, "highest_NQR_line_MHz": 0.508}, "V2": {"Vzz_1e21_V_per_m2": 6.08, "asymmetry": 0.33, "Vzz_axis": "along b", "isotope": "51V", "quadrupole_coupling_size_MHz": 7.64, "highest_NQR_line_MHz": 1.62}, "V3": {"Vzz_1e21_V_per_m2": -1.85, "asymmetry": 0.77, "Vzz_axis": "at 87° to its shortest bond (to V)", "isotope": "51V", "quadrupole_coupling_size_MHz": 2.33, "highest_NQR_line_MHz": 0.468}, "V4": {"Vzz_1e21_V_per_m2": 3.23, "asymmetry": 0.29, "Vzz_axis": "towards a neighbouring Ge", "isotope": "51V", "quadrupole_coupling_size_MHz": 4.06, "highest_NQR_line_MHz": 0.863}, "Cr": {"Vzz_1e21_V_per_m2": -3.16, "asymmetry": 0.25, "isotope": "53Cr", "quadrupole_coupling_size_MHz": 11.5, "highest_NQR_line_MHz": 5.79}, "Ge": {"Vzz_1e21_V_per_m2": -2.37, "asymmetry": 0.46, "isotope": "73Ge", "quadrupole_coupling_size_MHz": 11.2, "highest_NQR_line_MHz": 1.84}}}, "structure": {"cell": {"a": 4.191, "b": 5.91, "c": 8.395}, "sites": [["V", "2a", 0, 0, 0], ["V", "2b", 0.5, 0, 0.2564], ["V", "4d", 0, 0.2348, 0.2564], ["V", "4e", 0.5, 0.2445, 0.5069], ["Cr", "2a", 0, 0, 0.5141], ["Ge", "2b", 0.5, 0, 0.7604]], "relaxed_in": "r²SCAN", "starting_structure": "a calculated one from the Alexandria database"}, "ground_state": {"method": "r²SCAN", "program": "dft", "energy_above_hull_meV_per_atom": 66, "magnetic_order": "none"}, "notes_on_the_results": {"notes": ["By Löwdin's projections, V1's d orbitals hold 4.02 electrons, and dxy + dx²−y² − (dxz + dyz)/2 − dz² is −0.07, with z along the axis of Vzz; V2's d orbitals hold 4.08 electrons, and dxy + dx²−y² − (dxz + dyz)/2 − dz² is +0.18, with z along the axis of Vzz; V4's d orbitals hold 4.02 electrons, and dxy + dx²−y² − (dxz + dyz)/2 − dz² is +0.15, with z along the axis of Vzz. These counts move charge from anions to cations, so they compare only between sites with like neighbours, and to about 0.03 electron. A positive imbalance makes Vzz more positive, but uneven p orbitals, which aren't counted, often outweigh it.", "At Cr and Ge, a coarser mesh of k-points may change the gradient by up to a quarter, or by 0.04 × 10²¹ V/m² where it is small.", "The remaining notes are on the crystal's structure and ground state.", "Another structure of this formula, one from Alexandria in space group Pm-3, lies 47 meV per atom below the crystal."]}, "run_times": {"this_property": ["r²SCAN single point with electric field gradients, 2 runs (8 atoms): 24 s (1,936 k-points) and 67 s (3,920 k-points) on 16 vCPUs (Intel Xeon).", "r²SCAN single point (8 atoms, 864 k-points): 56 s on 4 vCPUs (Intel Xeon).", "Together these used 28 vCPU-minutes."]}}